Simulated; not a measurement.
{"formula": "PbTe", "space_group": "P6_3/mmc", "property": "electric field gradients and quadrupole couplings", "method": {"name": "r²SCAN+rVV10", "program": "dft", "known_error": "In our tests on 74 crystals, 83 quadrupole couplings of various elements lay typically 10% from the measured ones, and within 25% four times in five, though small ones can be far off."}, "notes": ["The gradients are for atoms at rest. Vzz is the tensor's principal value of largest size.", "Spin–orbit coupling is left out, which can move the gradients at and beside Pb and Te. In our tests it moved some heavy elements' by next to nothing, and Bi's in Bi₂Se₃ by over half.", "We haven't compared a gradient at Pb with measurement, so the known error doesn't cover it.", "The remaining notes are on the crystal's structure and ground state.", "Without spin–orbit coupling, the gap in r²SCAN+rVV10 of a compound of Pb, Bi or Po can be far wider than the real one, as it is in PbTe and Bi₂Te₃.", "With spin–orbit coupling a gap in r²SCAN+rVV10 is usually too narrow, so it needn't be nearer the real one than the gap without."], "values": {"sites": {"Pb": {"Vzz_1e21_V_per_m2": -5.57, "asymmetry": 0.0, "Vzz_axis": "along c"}, "Te": {"Vzz_1e21_V_per_m2": 2.28, "asymmetry": 0.0}}}, "structure": {"cell": {"a": 4.421, "c": 8.128}, "sites": [["Pb", "2c", "1/3", "2/3", 0.25], ["Te", "2a", 0, 0, 0]], "relaxed_in": "r²SCAN+rVV10", "starting_structure": "a calculated one from the Alexandria database"}, "ground_state": {"method": "r²SCAN+rVV10", "program": "dft", "energy_above_hull_meV_per_atom": 110, "magnetic_order": "none"}, "notes_on_the_results": {"notes": ["By Löwdin's projections, Pb's p orbital along the axis of Vzz holds 0.62 electrons, and the two across it 0.59 each on average. These counts move charge from anions to cations, so they compare only between sites with like neighbours, and to about 0.03 electron. In our tests an imbalance of under 0.2 electron followed the gradient poorly.", "The remaining notes are on the crystal's structure and ground state.", "The crystal lies 110 meV per atom above another structure of this formula, a measured one (COD 9011358) in space group Fm-3m.", "Spin–orbit coupling takes the ground state's density of states at the Fermi level from 0.00 to 0.11 per eV per atom."]}, "run_times": {"this_property": ["r²SCAN+rVV10 single point with electric field gradients (4 atoms, 405 k-points): 7 s on 4 vCPUs (AMD EPYC).", "r²SCAN+rVV10 single point (4 atoms, 405 k-points): 9 s on 4 vCPUs (AMD EPYC).", "Together these used 64 vCPU-seconds."]}}